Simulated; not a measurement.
{"formula": "Ca2Au2Sn", "space_group": "Immm", "property": "optical response and colour of a metal", "method": {"name": "r²SCAN", "program": "dft", "known_error": "In our tests on 21 metals, its reflectance near 633 nm missed the measured one by 4 percentage points in the median, but by 19 to 28 in copper, TiN and AuAl₂, and in an earlier test by 38 in VN."}, "notes": ["The spectrum is that of independent particles, without local fields or spin–orbit coupling. The free electrons' damping isn't calculated, but taken as 0.1 eV. The transitions between bands are smeared by 0.1 eV, and their lifetimes, which would smooth peaks and dips, are left out.", "A reflectance is a flat surface's at normal incidence, and the colour is that of its mirror reflection in daylight. They and ε are means over polarisations. The film is free-standing and has that mean ε, and the sunlight is AM1.5G. The sphere is far smaller than the wavelength, and a value for a range is a mean over photon energy.", "r²SCAN puts the filled d bands of Au too high, so any transitions from them begin too low, in a true metal by some tenths of an eV.", "The lowest plasmon is taken as the first energy at which ε₁ rises through zero with an ε₂ under 2, or under 5 if that zero is sharp. The strongest peak of energy loss can lie far higher. Over 8 eV ε₁ often grazes zero, so the plasmon can be many eV wide, and another zero could have counted. Its energy hasn't been tested against measurement."], "structure": {"cell": {"a": 4.482, "b": 6.396, "c": 8.55}, "sites": [["Ca", "4i", 0, 0, 0.2946], ["Au", "4g", 0, 0.2853, 0], ["Sn", "2b", 0, 0.5, 0.5]], "relaxed_in": "r²SCAN", "starting_structure": "a calculated one from the Alexandria database"}, "values": {"unscreened_plasma_energy_of_free_electrons_eV": 3.99, "least_unscreened_plasma_energy_over_polarisations_eV": 2.17, "polarisation_of_plasmon_and_onset": "along b", "lowest_plasmon_eV": 10.75, "interband_onset_eV": null, "reflectance_percent": {"450 nm": 58, "550 nm": 63, "633 nm": 68, "650 nm": 69}, "permittivity_at_633_nm": {"ε1": -13, "ε2": 15}, "interband_ε2": {"0.5 eV": 19, "0.75 eV": 21, "1 eV": 50, "1.25 eV": 57, "1.5 eV": 29, "2 eV": 14, "3 eV": 5.5, "5 eV": 6.1}, "plasmonic_quality_−ε1/ε2_at_633_nm": 0.87, "colour_CIELAB": {"L*": 84, "a*": 1, "b*": 5, "C*": 6}, "sunlight_absorbed_by_an_opaque_piece_percent": 35, "daylight_through_a_10_nm_film_percent": 32, "width_of_hyperbolic_range_eV": 0.0, "absorption_of_a_small_sphere_in_water_um2_per_um3": {"400 to 700 nm": 27, "700 to 1350 nm": 3.6}, "mean_interband_ε2_from_800_to_2500_nm": 38}, "ground_state": {"method": "r²SCAN", "program": "dft", "energy_above_hull_meV_per_atom": 27, "magnetic_order": "none"}, "notes_on_the_results": {"notes": ["The free electrons' plasma energy is 3.99 eV (4.2 along a, 5.0 along b and 2.2 along c). The plasmon is given for light polarised along b, where the crystal conducts best. That polarisation's ε₁ first rises through zero at 0.68 eV, but with an ε₂ of 26 that is too damped to count as a plasmon. The lowest zero that is sharp, or has little loss, is the plasmon at 10.75 eV.", "Up to 8 eV, the mean ε₂ of the transitions between bands has local peaks of 65 at 1.2 eV and 6.2 at 5.2 eV. For light polarised along b, the ε₂ of the transitions between bands is already over 1 at 0.3 eV, the lowest energy that is looked at, so no onset is given. A clear window, in which it stays under 1 just above the plasmon, is looked for only where the plasmon lies under 5 eV.", "At 633 nm, by axis, ε is −13 + 21i along a, −20 + 15i along b and −6.1 + 9.2i along c. Depending on the polarisation, it reflects 68% along a, 78% along b and 59% along c, a contrast of 20 points by the unrounded values.", "Between 0.5 and 5 eV, a small sphere of it in water absorbs with its most prominent peak at 4.19 eV, where its cross-section for each volume is 72 μm² per μm³ and ε is −2.8 + 3.4i for the polarisation that absorbs most. The sphere's plasmon needs ε₁ near −3.5 and a small ε₂.", "From 3.40 eV to 5.56 eV, ε₁ is negative for one polarisation and positive for another, and that is the widest of several such stretches. But to count as hyperbolic it has to be larger in size than ε₂ in both, and no such range is 0.05 eV wide. Within that stretch it comes nearest at 4.26 eV, where ε is −0.06 + 6.3i along a, −2.3 + 3.3i along b and 2.5 + 3.6i along c."]}, "run_times": {"this_property": ["r²SCAN single point with independent-particle optics (5 atoms, 576 k-points, 288-point k-mesh for the optics, 82 bands, k·p interpolation between the k-points): 53 s on 4 vCPUs (AMD EPYC)."]}}